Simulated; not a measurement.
{"formula": "NiRuSbO6", "space_group": "P-31c", "property": "band gap", "method": {"name": "HSE06, without phonons or spin–orbit coupling", "program": "dft", "known_error": "In our tests on 44 magnetic insulators of 3d metals, HSE06 missed the measured gap, mostly an edge of absorption, by 0.7 eV on average, and was usually too wide."}, "notes": ["Whether the gap is direct is judged in the zone of the magnetic cell, which is twice as large as the crystal's primitive cell and folds its bands.", "Spin–orbit coupling, which is left out, may change this gap.", "An atomic sphere holds only a third to three quarters of a 4d or 5d ion's spin.", "The remaining notes are on the crystal's structure and ground state.", "The magnetic orders were compared without spin–orbit coupling, which is strong on Ru, and can change which is lowest.", "r²SCAN+U can choose the wrong magnetic order, or give one to a crystal that really has none."], "caution": "Some of these results are doubtful; see the notes after them.", "values": {"band_gap_eV": 2.18, "gap_type": "indirect", "least_direct_gap_eV": 2.22, "band_gap_with_spin_orbit_eV": null, "sizes_of_the_largest_moments_within_atomic_spheres_μB": {"Ni": 1.74, "Ru": 1.6, "O": 0.11}}, "structure": {"cell": {"a": 5.118, "c": 8.76}, "sites": [["Ni", "2b", 0, 0, 0], ["Ru", "2c", "1/3", "2/3", 0.25], ["Sb", "2d", "2/3", "1/3", 0.25], ["O", "12i", 0.0057, 0.3515, 0.1302]], "relaxed_in": "r²SCAN+U (U = 2.4 eV on Ni)", "starting_structure": "a calculated one from the Alexandria database"}, "ground_state": {"method": "r²SCAN+U", "program": "dft", "energy_above_hull_meV_per_atom": 93, "band_gap_eV": 0.97, "band_gap_with_spin_orbit_eV": 0.96, "magnetic_order": "antiferromagnetic"}, "notes_on_the_results": {"notes": ["HSE06 can hold up moments and open a false gap in a compound of a 4d or 5d metal that is really a metal, as many ruthenates and molybdates are.", "HSE06 with spin–orbit coupling isn't set up here for magnets. The change that the coupling makes in r²SCAN+U would leave a gap of 2.17 eV, but what it does to this partly filled shell there needn't hold in HSE06."]}, "run_times": {"this_property": ["HSE06 single point with band energies (36 atoms, 16 k-points, bands at 4 k-points, spin-polarised): 91 s on 16 vCPUs (AMD EPYC)."]}}